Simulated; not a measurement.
{"formula": "CsFe2F6", "space_group": "Pnma", "property": "orbital make-up of the electronic states", "method": {"name": "r²SCAN+U (U = 2.5 eV on Fe), with Löwdin's projections of the states", "program": "our DFT code", "known_error": "In our tests on eleven compounds of Cr to Ni, VASP's U, which acts on other orbitals than our DFT code's, gave the d states 1 to 9 points more of the valence edge, in one made the lowest empty state another band's, and moved the d states' centre up by up to 0.4 eV and the anion's p down by up to 0.6 in the five where those were compared, while another choice of orbitals often changes a share by 10 to 60% of itself."}, "notes": ["Our DFT code projects the states on free atoms' orbitals, made orthogonal by Löwdin's method, and our own script averages over energy, so counts and shares are approximate.", "A shell's centre is the mean energy of the middle 80% of its filled states, over all its element's atoms, and its marks are the means around their 10% and 90% points. Its count includes its share of the bonds, so a formally empty shell has one too.", "What a shell has below the lowest energy that is counted, as in the 2s bands of N, O and F, is left out, so its count can be short.", "Energies are from the valence-band top, and states are counted down to −12 eV, or −17 for Cs 5p. A shell may have gaps between its marks, so its centre is a mean and needn't be a level. Weight in a distant band can pull a mark far out, and the centre too.", "The U lowers the filled states of the shell that it acts on and raises the empty ones, so these figures depend on its size.", "The shares of the highest filled and the lowest empty state are means over any states that are degenerate with them. Those within 0.3 eV can differ, since a flatter band nearby can outweigh that state.", "The rest of the states lies in shells that aren't named, such as most elements' outer s, or in no orbital, as between the atoms. Most metals' empty p shells aren't projected on, so their neighbours' counts and shares take in part of that weight.", "The empty d shell of Cs isn't projected on, so the other atoms' shares take in part of that weight.", "These states are calculated without spin–orbit coupling, which would split Cs 5p.", "The remaining notes are on the crystal's structure and ground state.", "In our tests on five chlorides and bromides, the gap in r²SCAN with a U was up to 1.5 eV too narrow. We have tested no fluoride, whose gap may be several eV too narrow.", "r²SCAN+U can choose the wrong magnetic order, or give one to a crystal that really has none."], "caution": "The crystal's structure or ground state is in some doubt; see the notes after the results.", "values": {"filled_shells": {"Cs 5p": {"electrons_per_atom": 6.0, "centre_eV": -7.88, "lower_mark_eV": -8.1, "upper_mark_eV": -6.9}, "Fe 3d": {"electrons_per_atom": 5.8, "centre_eV": -5.49, "lower_mark_eV": -9.1, "upper_mark_eV": -1.3}, "F 2p": {"electrons_per_atom": 5.7, "centre_eV": -5.23, "lower_mark_eV": -7.3, "upper_mark_eV": -3.8}}, "shares_within_0.3_eV_of_the_valence_band_top_percent": {"Fe 3d": 94, "F 2p": 5, "the rest": 1}, "shares_within_0.3_eV_of_the_conduction_band_bottom_percent": {"Fe 3d": 92, "F 2p": 7, "the rest": 1}, "shares_of_the_highest_filled_state_percent": {"Fe 3d": 94, "F 2p": 5, "the rest": 1}, "shares_of_the_lowest_empty_state_percent": {"Fe 3d": 92, "F 2p": 7, "the rest": 1}}, "structure": {"cell": {"a": 7.196, "b": 7.512, "c": 10.401}, "sites": [["Cs", "4c", 0.0132, 0.25, 0.373], ["Fe", "4a", 0, 0, 0], ["Fe", "4c", 0.2161, 0.25, 0.7355], ["F", "4c", 0.0497, 0.25, 0.0438], ["F", "4c", 0.4538, 0.25, 0.8303], ["F", "8d", 0.142, 0.0213, 0.8442], ["F", "8d", 0.2244, 0.5611, 0.0911]], "relaxed_in": "r²SCAN+U (U = 2.5 eV on Fe)", "starting_structure": "a measured one from the Crystallography Open Database"}, "ground_state": {"method": "r²SCAN+U", "program": "our DFT code", "energy_above_hull_meV_per_atom": 0, "magnetic_order": "antiferromagnetic"}, "notes_on_the_results": {"notes": ["The highest energy at which Cs 5p holds most of the states is −7.71 eV, with no empty range between that and the next filled states.", "The remaining notes are on the crystal's structure and ground state.", "The electrons with a U may settle in several states, and this is the lowest that a search found in this cell."]}, "run_times": {"this_property": ["Our DFT code, r²SCAN+U single point with density of states (36 atoms, 48 k-points, 384-point k-mesh for the density of states, spin-polarised): 10 min on 16 vCPUs (AMD EPYC)."]}}